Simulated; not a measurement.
{"formula": "MgHgS2", "space_group": "Cm", "property": "spin–orbit splittings at the band edges", "method": {"name": "r²SCAN with spin–orbit coupling", "program": "dft", "known_error": "In our tests on 11 semiconductors with no atom heavier than tellurium, r²SCAN's split-off energies were typically 5% under the measured ones (in Carrier and Wei, arXiv:cond-mat/0403409), while its gaps are usually too narrow, and its spin splittings have had only one test against measurement (Sakano et al., arXiv:1205.3005)."}, "notes": ["The bands, and so the gap, were made self-consistent with spin–orbit coupling, with no atom moved.", "Coordinates of k are in the reciprocal axes of the conventional cell.", "The remaining notes are on the crystal's structure and ground state.", "The gap in r²SCAN is typically 20 to 30% too narrow, by our tests."], "caution": "The crystal's structure or ground state is in some doubt; see the notes after the results.", "structure": {"cell": {"a": 7.127, "b": 3.798, "c": 7.155, "beta": 113.73}, "sites": [["Mg", "2a", 0, 0, 0], ["Hg", "2a", 0.023, 0, 0.5017], ["S", "2a", 0.3737, 0, 0.736], ["S", "2a", 0.7532, 0, 0.1685]], "relaxed_in": "r²SCAN", "starting_structure": "a calculated one from the Alexandria database"}, "values": {"r²SCAN_gap_without_the_coupling_eV": 1.97, "r²SCAN_gap_with_the_coupling_eV": 1.96, "valence_top_at": "near k = (0, 0.11, 0.01)", "conduction_bottom_at": "Γ", "valence_spin_splitting_meV": 23, "conduction_spin_splitting_meV": 0, "conduction_spin_splitting_coefficient_α_eV_Å": 0.14}, "ground_state": {"method": "r²SCAN", "program": "dft", "energy_above_hull_meV_per_atom": 61, "magnetic_order": "none"}, "notes_on_the_results": {"notes": ["Without the coupling, neither edge is a threefold level that lies clear of the other bands, so no split-off energy is given.", "Spins at the valence edge: the band's two branches lie 23 meV apart. The edge lies 0.184 Å⁻¹ from Γ, where time reversal makes them meet, and 28 meV higher than the band there. That is more than the splitting, so the edge has been moved by something else, and no linear coefficient describes it. Close to Γ the band's branches part by 2αk, with α of 0.29 eV Å along [0 1 0], 0.11 roughly along [0 0 1], and next to nothing at right angles to both, which doesn't count as the edge's.", "Spins at the conduction edge: the band's two branches lie within 1 meV of each other. Near Γ they part by 2αk, with a linear coefficient α of 0.14 eV Å roughly along [2 0 3] and next to nothing across it. The spins keep mostly to one axis, along [0 1 0]. Their component along it makes up 94% of their squared length, with each direction of k weighted by its splitting squared. Rashba's pattern makes up 72% of the spins' squared length, with the same weights.", "The remaining notes are on the crystal's structure and ground state.", "Another structure of this formula, one from Alexandria in space group Pna2_1, lies 26 meV per atom below the crystal."]}, "run_times": {"this_property": ["r²SCAN+SOC single point with band energies (4 atoms, 108 k-points, with a search for the band edges over many further k-points): 15 s on 16 vCPUs (Intel Xeon)."]}}